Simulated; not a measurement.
{"formula": "Ca3SnI8", "space_group": "R-3m", "property": "band gap", "method": {"name": "HSE06, without phonons or spin–orbit coupling, but for the values that name the coupling", "program": "dft", "known_error": "In our tests on 31 oxides and halides of Zn, Cd, Ga, In, Ge, Sn or Sb, HSE06's gap was nearly always narrower than the measured one, by 0.55 eV on average."}, "notes": ["HSE06's band edges were sought on its k-mesh, at points where the ground state's bands lie at or near their edges, and where its own levels pointed to a narrower gap. So a place that symmetry doesn't fix is usually taken from those bands, and is only rough.", "The change that spin–orbit coupling makes to the gap is from HSE06 made self-consistent with it.", "Coordinates of k are in the reciprocal axes of the conventional cell."], "values": {"band_gap_eV": 2.69, "gap_type": "indirect", "valence_top_at": "near k = (0.09, 0.09, 1.12)", "conduction_bottom_at": "zone-boundary point k = (0, 0, 1.5)", "least_direct_gap_eV": 2.85, "least_direct_gap_at": "zone-boundary point k = (0, 0, 1.5)", "band_gap_with_spin_orbit_eV": 2.5, "least_direct_gap_with_spin_orbit_eV": 2.61}, "structure": {"cell": {"a": 4.47, "c": 83.996}, "sites": [["Ca", "3a", 0, 0, 0], ["Ca", "6c", 0, 0, 0.083], ["Sn", "3b", 0, 0, 0.5], ["I", "6c", 0, 0, 0.1889], ["I", "6c", 0, 0, 0.2714], ["I", "6c", 0, 0, 0.3544], ["I", "6c", 0, 0, 0.4374]], "relaxed_in": "r²SCAN+rVV10", "starting_structure": "a calculated one, made by putting other elements into a structure from the Materials Project or the Crystallography Open Database and relaxing it with the learned potential PET-OMat"}, "ground_state": {"method": "r²SCAN+rVV10", "program": "dft", "energy_above_hull_meV_per_atom": 1, "band_gap_eV": 2.32, "band_gap_with_spin_orbit_eV": 2.15, "magnetic_order": "none"}, "notes_on_the_results": {"notes": ["At their nearest, the two edges' k-points lie 0.25 Å⁻¹ apart."]}, "run_times": {"this_property": ["HSE06 single point with band energies, 2 runs (12 atoms, bands at 3 k-points): 19 s (16 k-points) and 27 s (25 k-points) on 16 vCPUs (AMD EPYC).", "HSE06+SOC single point with band energies (12 atoms, 16 k-points, bands at 3 k-points): 3.5 min on 32 vCPUs (Intel Xeon).", "Together these used 2.1 vCPU-hours."]}}